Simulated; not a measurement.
{"material": "amorphous SiO₂/largely crystalline HfO₂ with an oxide layer of 75% Mo and 25% Ti", "family": "dipole layers between amorphous silica and largely crystalline hafnia", "design": {"dopant": "Mo", "codopant": "Ti", "share": 25}, "added_cations_1e14_per_cm2": {"Mo": 5.44, "Ti": 1.81}, "method": "Learned potentials made this structure. NEP89 quenched the two films, and PET-MAD relaxed them, and then, with every mass set to 25 u, melted the middle of the stack at 5000 K, held it at 3200 K for 4.5 ps, cooled it to 1400 K in 9 ps and then to 100 K, and relaxed it. r²SCAN at 500 eV (PAW, Γ point, dipole correction) then relaxed it for up to 12 steps, towards 0.12 eV/Å. Atoms tagged 0 stayed where the potentials put them, and those tagged 2 moved as one body. The undoped stacks' and crystalline oxides' values were calculated beforehand in the DFT code, with the same PAW files. A threshold shift is the vacuum step of a blank, which is the same stack with a layer of HfO₂, less this stack's.", "check_against_measurements": "This method missed its check: for six elements, differences between mean shifts were 0.32 V off, where 0.25 was allowed and predicting no change gives 0.44. That supports a large change's direction, and not its size. The other quantities are unchecked. No measured shift was compared for Mo. Measured with Ti alone, in other stacks: about +0.25 V for 1 nm of its oxide (Maeng et al., Applied Physics Letters 96, 082905, 2010).", "limits": "There is no silicon channel, gate metal or fixed charge, and the layer was put at the interface by hand. The potentials have no explicit long-range electrostatics. PET-MAD's energies favour large dipoles more than r²SCAN's do, so it probably exaggerates differences between layers. The slab's free faces can set its gap. The melt's height is fixed by an assumed volume for each oxide, which the added thickness mostly repeats.", "note": "This is one small glass. Its step scatters from glass to glass by 0.6 to 1.2 V, depending on the layer, so only the mean of many is a prediction. A state's shares are as the DFT code divides it among the atoms, and another division would give other shares.", "zero_of_the_shifts": "The blank only adds HfO₂ to HfO₂, which should shift nothing, yet its vacuum step lies 0.26 ± 0.05 V from that of the stack with no layer, for an unknown cause. So the zero of these shifts is unsure by about that much, and those from the blank were mostly more negative than the measured ones.", "threshold_shift_of_all_cells_V": {"mean": -0.298, "standard_error": 0.073, "cells": 119, "mean_from_the_stack_with_no_layer": -0.015}, "r2SCAN": {"vacuum_step_hafnia_less_silica_eV": -0.679, "slab_gap_eV": 2.248, "highest_filled_state_shares": {"O": 0.95, "Si": 0.0, "Hf": 0.05, "Ti": 0.0, "Mo": 0.0}, "lowest_empty_state_shares": {"O": 0.35, "Si": 0.0, "Hf": 0.02, "Ti": 0.17, "Mo": 0.46}, "threshold_shift_V": -0.891, "largest_force_left_eV_per_angstrom": 0.081, "dopants": {"Mo": {"effective_coordination_number": 3.86, "oxygen_bond_angstrom": 1.78, "share_of_its_oxygens_on_Si": 0.08, "share_of_its_oxygens_on_Hf": 0.54}, "Ti": {"effective_coordination_number": 3.92, "oxygen_bond_angstrom": 1.818, "share_of_its_oxygens_on_Si": 0.38, "share_of_its_oxygens_on_Hf": 0.25}}, "Si_O_Si_bridges": 45, "oxygens_on_one_Si": 6, "O_O_bonds": 0}, "structure_from_the_learned_potentials": {"cell_angstrom": [10.5, 10.5, 30.0], "elements": "O Si Si O O Si Si O O Si O O O O O O Si Si O O O O O Si O O O O O Si O O Si Si Si O O O O O Si O Si O O Si O Si O O O O O O Si Si Si O Si O Si O O O O O Si Si Si O O O O O O O Hf O O Hf Hf O Hf O Hf O O Hf O O O Hf O O Hf O Hf O O Hf O O O O Hf O O O Hf Hf O O O Hf O Hf O Hf O O O Hf O Hf O Hf O O O Hf O O Hf O O Hf O Hf O O O Hf O O O O O Ti O O O Mo O O O O Mo O O Ti O Mo O Mo O O O O Mo O Mo O O O", "tags": "011101101001001000001100111100000101100011010011010001100011010011011000122121121211212112122221111211222212211222212111211221121211122122112122111111111111111111111111111111", "positions_angstrom": [[3.617, 1.126, 7.222], [0.597, 1.125, 11.372], [8.173, 0.742, 11.663], [8.141, 0.959, 10.065], [2.63, 7.328, 5.395], [6.926, 5.443, 11.416], [2.98, 2.661, 11.099], [6.095, 4.151, 5.632], [7.916, 9.682, 12.007], [1.507, 3.139, 6.018], [9.418, 0.23, 5.849], [1.936, 8.364, 9.765], [2.141, 4.634, 5.779], [0.182, 6.115, 5.841], [6.067, 2.758, 9.96], [10.441, 2.784, 5.686], [6.279, 2.517, 5.823], [1.749, 6.162, 6.171], [7.219, 9.412, 6.701], [8.988, 1.961, 7.772], [4.363, 8.67, 13.688], [1.754, 10.489, 11.503], [2.459, 2.173, 5.121], [8.832, 9.543, 6.802], [6.309, 4.132, 12.113], [4.548, 8.122, 11.095], [0.214, 6.015, 10.732], [8.466, 3.24, 17.217], [9.32, 8.074, 6.406], [2.61, 7.685, 8.491], [4.846, 8.746, 6.162], [6.202, 2.205, 7.422], [6.778, 5.261, 6.623], [8.989, 8.493, 11.815], [9.443, 6.507, 6.777], [0.181, 1.263, 9.793], [9.297, 2.498, 20.928], [1.699, 2.822, 7.613], [9.465, 6.393, 8.409], [7.808, 2.2, 5.371], [1.481, 8.926, 11.193], [5.922, 6.117, 10.356], [3.26, 8.761, 5.939], [8.247, 5.065, 10.518], [5.09, 1.649, 5.106], [9.194, 1.832, 6.147], [2.959, 1.741, 9.768], [3.796, 7.741, 12.509], [9.324, 9.931, 8.3], [8.483, 7.534, 10.609], [3.969, 6.852, 8.805], [2.619, 8.9, 7.416], [6.53, 4.688, 8.123], [10.384, 8.978, 11.214], [5.919, 2.685, 11.563], [3.077, 2.262, 8.249], [6.088, 8.315, 7.068], [6.265, 6.781, 6.578], [9.24, 6.236, 9.992], [1.571, 2.361, 11.928], [3.602, 1.123, 5.591], [4.345, 2.406, 11.912], [8.343, 5.433, 6.278], [1.749, 6.509, 7.779], [3.821, 6.189, 13.009], [9.292, 7.843, 13.265], [5.746, 3.326, 8.5], [9.314, 0.917, 8.969], [5.162, 7.396, 9.77], [5.972, 8.356, 8.701], [3.092, 10.142, 5.088], [4.138, 3.494, 8.349], [4.697, 0.372, 19.165], [0.296, 7.954, 22.888], [0.345, 9.705, 24.843], [0.96, 4.436, 19.386], [1.711, 9.703, 23.368], [7.156, 9.477, 21.283], [2.66, 6.372, 18.655], [6.96, 2.696, 23.386], [6.109, 9.335, 19.607], [5.549, 0.951, 22.898], [9.197, 9.983, 18.41], [0.688, 9.757, 17.472], [9.552, 4.447, 24.478], [7.241, 6.474, 21.223], [8.404, 9.701, 24.908], [10.084, 4.54, 20.838], [1.36, 1.662, 14.902], [8.071, 4.446, 23.1], [4.052, 2.472, 20.61], [6.96, 6.197, 23.386], [3.147, 9.701, 24.902], [8.406, 6.2, 24.908], [1.711, 2.702, 23.365], [4.404, 9.166, 20.929], [3.641, 7.294, 20.367], [3.128, 1.415, 17.057], [5.967, 1.848, 16.996], [6.963, 9.698, 23.382], [9.858, 9.727, 20.354], [9.91, 6.465, 20.865], [5.59, 2.696, 24.859], [5.544, 4.446, 22.9], [1.71, 6.203, 23.368], [2.826, 7.954, 23.084], [8.418, 4.537, 19.692], [8.074, 7.948, 23.095], [9.55, 7.949, 24.478], [6.45, 5.539, 19.688], [2.235, 6.071, 21.248], [5.546, 7.942, 22.899], [8.404, 2.696, 24.912], [9.552, 0.95, 24.477], [5.591, 6.195, 24.859], [3.529, 0.488, 20.93], [0.294, 4.452, 22.887], [8.243, 2.534, 19.169], [5.972, 9.341, 17.324], [3.372, 3.697, 15.062], [0.347, 2.702, 24.844], [2.862, 4.187, 20.389], [3.348, 3.803, 18.433], [4.293, 4.45, 24.48], [5.589, 9.699, 24.849], [8.763, 8.03, 20.998], [8.067, 8.391, 19.079], [2.828, 0.951, 23.082], [9.94, 1.331, 18.8], [4.293, 7.95, 24.48], [1.784, 10.08, 21.348], [8.462, 0.059, 16.456], [0.361, 1.03, 20.669], [2.824, 4.455, 23.084], [0.346, 6.2, 24.845], [5.012, 8.42, 15.503], [0.299, 0.956, 22.886], [4.294, 0.949, 24.479], [1.518, 2.748, 21.269], [6.868, 5.675, 17.632], [8.077, 0.949, 23.092], [4.672, 2.354, 18.616], [3.148, 2.702, 24.895], [3.147, 6.204, 24.9], [6.926, 1.605, 12.228], [5.437, 7.422, 19.316], [5.978, 10.461, 14.974], [3.268, 5.548, 14.67], [0.017, 6.41, 17.764], [1.963, 5.879, 15.987], [8.705, 5.579, 15.298], [6.688, 0.296, 16.514], [9.698, 1.062, 12.205], [1.052, 3.619, 16.842], [4.418, 6.533, 15.6], [4.564, 5.382, 20.442], [2.234, 2.599, 15.985], [7.448, 0.539, 18.869], [2.2, 8.035, 12.313], [8.019, 6.925, 14.175], [9.996, 3.764, 11.928], [7.628, 4.617, 16.42], [6.285, 3.348, 19.267], [2.376, 10.01, 17.907], [2.112, 0.844, 19.318], [3.382, 9.352, 16.563], [1.402, 5.076, 13.388], [7.132, 6.374, 12.724], [1.432, 5.5, 17.718], [6.925, 7.872, 15.151], [0.928, 4.626, 11.785], [2.567, 4.226, 10.821], [2.657, 8.746, 19.066], [6.402, 4.029, 15.424]]}, "structure_after_r2SCAN": {"cell_angstrom": [10.5, 10.5, 30.0], "elements": "O Si Si O O Si Si O O Si O O O O O O Si Si O O O O O Si O O O O O Si O O Si Si Si O O O O O Si O Si O O Si O Si O O O O O O Si Si Si O Si O Si O O O O O Si Si Si O O O O O O O Hf O O Hf Hf O Hf O Hf O O Hf O O O Hf O O Hf O Hf O O Hf O O O O Hf O O O Hf Hf O O O Hf O Hf O Hf O O O Hf O Hf O Hf O O O Hf O O Hf O O Hf O Hf O O O Hf O O O O O Ti O O O Mo O O O O Mo O O Ti O Mo O Mo O O O O Mo O Mo O O O", "tags": "011101101001001000001100111100000101100011010011010001100011010011011000122121121211212112122221111211222212211222212111211221121211122122112122111111111111111111111111111111", "positions_angstrom": [[3.617, 1.126, 7.222], [0.554, 1.164, 11.358], [8.137, 0.73, 11.655], [8.11, 0.942, 10.054], [2.63, 7.328, 5.395], [6.944, 5.427, 11.416], [2.957, 2.717, 11.088], [6.095, 4.151, 5.632], [7.941, 9.662, 11.99], [1.507, 3.139, 6.018], [9.418, 0.23, 5.849], [1.971, 8.387, 9.775], [2.141, 4.634, 5.779], [0.182, 6.115, 5.841], [6.047, 2.75, 9.959], [10.441, 2.784, 5.686], [6.279, 2.517, 5.823], [1.749, 6.162, 6.171], [7.219, 9.412, 6.701], [8.988, 1.961, 7.772], [4.486, 8.774, 13.658], [1.741, 10.564, 11.5], [2.459, 2.173, 5.121], [8.832, 9.543, 6.802], [6.278, 4.129, 12.093], [4.592, 8.169, 11.073], [0.238, 5.959, 10.709], [8.66, 3.273, 17.13], [9.32, 8.074, 6.406], [2.61, 7.685, 8.491], [4.846, 8.746, 6.162], [6.202, 2.205, 7.422], [6.778, 5.261, 6.623], [9.038, 8.493, 11.788], [9.443, 6.507, 6.777], [0.148, 1.293, 9.782], [9.49, 2.56, 20.867], [1.699, 2.822, 7.613], [9.465, 6.393, 8.409], [7.808, 2.2, 5.371], [1.518, 8.987, 11.191], [5.948, 6.132, 10.361], [3.26, 8.761, 5.939], [8.259, 5.031, 10.51], [5.09, 1.649, 5.106], [9.194, 1.832, 6.147], [2.923, 1.775, 9.771], [3.867, 7.843, 12.51], [9.324, 9.931, 8.3], [8.536, 7.513, 10.602], [3.969, 6.852, 8.805], [2.619, 8.9, 7.416], [6.53, 4.688, 8.123], [10.418, 9.018, 11.178], [5.879, 2.677, 11.562], [3.077, 2.262, 8.249], [6.088, 8.315, 7.068], [6.265, 6.781, 6.578], [9.268, 6.197, 9.994], [1.492, 2.446, 11.871], [3.602, 1.123, 5.591], [4.305, 2.4, 11.914], [8.343, 5.433, 6.278], [1.749, 6.509, 7.779], [3.913, 6.301, 13.019], [9.396, 7.843, 13.219], [5.746, 3.326, 8.5], [9.288, 0.914, 8.967], [5.17, 7.397, 9.767], [5.972, 8.356, 8.701], [3.092, 10.142, 5.088], [4.138, 3.494, 8.349], [4.903, 0.442, 19.086], [0.521, 8.026, 22.811], [0.57, 9.777, 24.766], [1.174, 4.547, 19.308], [1.936, 9.776, 23.291], [7.395, 9.555, 21.204], [2.885, 6.446, 18.595], [7.184, 2.769, 23.31], [6.344, 9.404, 19.535], [5.773, 1.024, 22.821], [9.437, 10.045, 18.336], [0.908, 9.835, 17.402], [9.776, 4.52, 24.402], [7.469, 6.534, 21.144], [8.628, 9.773, 24.831], [10.297, 4.596, 20.778], [1.52, 1.826, 14.862], [8.296, 4.519, 23.023], [4.254, 2.541, 20.523], [7.184, 6.27, 23.309], [3.371, 9.774, 24.825], [8.63, 6.273, 24.831], [1.935, 2.775, 23.288], [4.646, 9.248, 20.863], [3.873, 7.375, 20.312], [3.305, 1.505, 16.988], [6.177, 1.924, 16.928], [7.188, 9.771, 23.305], [10.096, 9.795, 20.285], [10.118, 6.51, 20.833], [5.814, 2.769, 24.782], [5.769, 4.518, 22.823], [1.934, 6.276, 23.291], [3.05, 8.026, 23.007], [8.65, 4.598, 19.602], [8.299, 8.021, 23.018], [9.774, 8.022, 24.401], [6.666, 5.6, 19.625], [2.464, 6.145, 21.17], [5.77, 8.014, 22.822], [8.629, 2.769, 24.835], [9.776, 1.022, 24.4], [5.815, 6.267, 24.782], [3.765, 0.555, 20.872], [0.519, 4.524, 22.81], [8.452, 2.608, 19.1], [6.193, 9.402, 17.268], [3.554, 3.815, 15.05], [0.572, 2.775, 24.767], [3.087, 4.265, 20.295], [3.573, 3.868, 18.345], [4.517, 4.523, 24.403], [5.814, 9.771, 24.772], [9.008, 8.104, 20.937], [8.307, 8.455, 19.015], [3.053, 1.023, 23.005], [10.148, 1.4, 18.738], [4.518, 8.022, 24.403], [2.02, 10.169, 21.268], [8.7, 0.109, 16.397], [0.573, 1.11, 20.6], [3.049, 4.528, 23.007], [0.57, 6.273, 24.768], [5.2, 8.547, 15.461], [0.524, 1.029, 22.809], [4.519, 1.022, 24.402], [1.716, 2.838, 21.179], [7.051, 5.703, 17.563], [8.301, 1.021, 23.015], [4.889, 2.416, 18.537], [3.372, 2.774, 24.818], [3.372, 6.276, 24.822], [6.886, 1.585, 12.214], [5.666, 7.489, 19.255], [6.221, 10.508, 14.942], [3.463, 5.677, 14.708], [0.224, 6.59, 17.772], [2.121, 6.036, 15.942], [8.934, 5.641, 15.293], [6.931, 0.367, 16.487], [9.657, 1.101, 12.185], [1.231, 3.766, 16.814], [4.627, 6.647, 15.612], [4.784, 5.449, 20.366], [2.407, 2.727, 15.965], [7.657, 0.584, 18.753], [2.271, 8.158, 12.333], [8.152, 6.908, 14.148], [9.948, 3.882, 12.223], [7.819, 4.655, 16.352], [6.5, 3.388, 19.23], [2.587, 10.098, 17.861], [2.324, 0.924, 19.24], [3.597, 9.446, 16.508], [1.463, 5.224, 13.387], [7.22, 6.339, 12.717], [1.602, 5.632, 17.684], [7.089, 7.891, 15.108], [0.921, 4.633, 11.878], [2.595, 4.283, 10.875], [2.873, 8.832, 19.018], [6.603, 4.12, 15.31]]}, "run_times": ["melt and quench of 2 cells with the learned potential PET-MAD, 64 runs (174 atoms): 2,381 to 6,620 s each on 4 vCPUs (AMD EPYC, Intel Xeon).", "r²SCAN relaxation, 127 runs (174 atoms): 99 to 1,526 s each on 16 vCPUs (AMD EPYC, Intel Xeon).", "HSE06 single point, 4 runs (174 atoms): 614 to 946 s each on 16 vCPUs (AMD EPYC, Intel Xeon)."]}